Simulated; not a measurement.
{"title": "Diffusion of Ca through ZrN, by Zr vacancies", "series": ["Ca in conducting nitrides, on a metal's site", "Guests in ZrN, on the Zr site"], "method": "Plane-wave PAW DFT in our DFT code, in a neutral periodic cell of the ideal crystal, of fixed size, at 0 K, with no zero-point energy or spin–orbit coupling. The learned potential PET-OMat-S 1.0 proposed starting structures, and gives none of the values. r²SCAN relaxed them with quicker settings: a 2×2×2 k-mesh, a smearing of 0.2 eV, coarser grids, larger cores for a host's late metals, and plane waves that fade out around 390 eV. r²SCAN's energies are single points at those structures, on a 6×6×6 mesh (interpolated from a coarser one) with that cutoff at 510 eV and a search for lower electronic and magnetic states, and are extrapolated from a smearing of 0.1 eV to none. PBEsol, RPBE and optB86b-vdW gave single points on the coarse mesh, with spin only where r²SCAN has moments and with those structures stretched to each one's own lattice, and take r²SCAN's correction for the mesh.", "search": "The potential found 4 forms and tried 30 paths between them. r²SCAN then made 5 relaxations, screened the saddles that could matter by single points, and made 6 climbing-image elastic bands, from bent starts. No saddle's vibrations were calculated. The search allows one vacancy, within 5.9 Å of the guest, and at most one host atom on a wrong site, so it leaves out clusters of vacancies. This is diffusion through the perfect lattice, while in a real film grain boundaries are often much faster.", "definitions": "The migration barrier is the highest saddle of the lowest path found on which the guest can travel without end, over the defect's lowest form. The pair has to travel as a whole, so the vacancy must also get round the guest, or leave it and come back. A binding energy is positive where the two attract. The activation energies are the highest saddle over the lone guest on its site, with and without the cost of making the vacancy, and hold at low temperature while few guests are paired. But where a vacancy costs less than the binding energy, most guests on these sites are paired in equilibrium, so the one with equilibrium vacancies counts from the pair, and equals the migration barrier. Clusters aren't allowed for. A guest that prefers another sort of site has to pay that difference too. A removed host atom goes to a reservoir at either of two limits. Each is where the host meets that pure element (hexagonal close-packed Zr; N₂ gas) or, if that comes first, where the other element's vacancies cost nothing. Each method has its own limits, which are named as in r²SCAN. These are outer bounds, which ignore antisites, the host's other compounds and any that the guest would form. A relaxation volume is by how much the defect would swell a free crystal, and directions are on the conventional cell's three axes.", "known_errors": "Against measurements, the main method's activation energies with equilibrium vacancies, taken at a pure element's chemical potential or midway between the two and not at these records' narrower limits, were 51% off on average (2.25 eV, and at worst 101% too high, for Mo in MoSi₂) for 10 cases in TiC, ZrC, NbC, NiAl, MoSi₂, TiSi₂, CoSi₂ and TiN, and 9 were too high. That misses our mark for the values. The other functionals erred alike. The cell's size and the search's limits explain a part. The rest, which wasn't tested, is probably that real samples are off stoichiometry, and diffuse by clusters of defects or along boundaries. So diffusion in a real film may be many decades faster. The barrier wasn't checked apart from the other terms. In tests, a final mesh 1.6 times as dense moved 9 barriers by 0.01 eV on average (0.4% of their size, and 0.03 eV at most), and 21 vacancies' formation energies by 0.03 eV on average (1.4% of their size, and 0.13 eV at most). Cells of twice the size moved 14 barriers by 0.09 eV on average (3.0% of their size, and 0.39 eV at most), and 12 vacancies' formation energies by 0.07 eV on average (2.3% of their size, and 0.29 eV at most). VASP in our DFT code's place moved 7 barriers by 0.01 eV on average (0.3% of their size, and 0.02 eV at most), and 4 vacancies' formation energies by 0.01 eV on average (0.3% of their size, and 0.02 eV at most). The search can miss a lower path or form. Of 53 routes that a test searched again, twice as hard and with other potentials, 4 ended with a saddle or a resting form over 0.1 eV lower, and 2 with one that much higher, by up to 23% of the barrier. Binding energies are less sure in proportion. The denser mesh moved 7 of them by 0.03 eV on average (9% of their size, and 0.06 eV at most), and the larger cells moved 10 by 0.04 eV (10%, and 0.14 eV at most).", "host": {"name": "ZrN", "structure": "rock salt", "space_group": "Fm-3m (225)", "r²SCAN lattice constants, Å": [4.586, 4.586, 4.586], "r²SCAN bulk modulus, GPa": 262, "supercell": "128 sites, at least 12.97 Å from their images", "formation energy, eV per atom": {"r²SCAN": -1.94, "PBEsol": -1.94, "RPBE": -1.54, "optB86b-vdW": -1.95}, "r²SCAN mean Bader charges, e": {"Zr": 1.98, "N": -1.98}, "r²SCAN chemical potentials, in eV from the pure elements'": {"Zr-rich (where N vacancies cost nothing)": {"Zr": -0.4, "N": -3.48}, "N-rich (where Zr vacancies cost nothing)": {"Zr": -2.62, "N": -1.26}}}, "values": {"migration barrier, eV": {"r²SCAN": 4.46, "PBEsol": 4.62, "RPBE": 4.15, "optB86b-vdW": 4.52}, "vacancy's formation energy, eV": {"against pure Zr": {"r²SCAN": 2.62, "PBEsol": 3.44, "RPBE": 2.42, "optB86b-vdW": 3.21}, "Zr-rich (where N vacancies cost nothing)": {"r²SCAN": 2.22, "PBEsol": 2.97, "RPBE": 1.97, "optB86b-vdW": 2.82}, "N-rich (where Zr vacancies cost nothing)": {"r²SCAN": 0.0, "PBEsol": 0.0, "RPBE": 0.0, "optB86b-vdW": 0.0}}, "activation energy with equilibrium vacancies, eV": {"Zr-rich (where N vacancies cost nothing)": {"r²SCAN": 6.66, "PBEsol": 7.57, "RPBE": 6.09, "optB86b-vdW": 7.31}, "N-rich (where Zr vacancies cost nothing)": {"r²SCAN": 4.46, "PBEsol": 4.62, "RPBE": 4.15, "optB86b-vdW": 4.52}}, "binding energy of the lowest pair, eV": {"r²SCAN": 0.02, "PBEsol": 0.03, "RPBE": 0.03, "optB86b-vdW": 0.03}, "activation energy at a fixed concentration of vacancies, eV": {"r²SCAN": 4.44, "PBEsol": 4.59, "RPBE": 4.12, "optB86b-vdW": 4.49}, "r²SCAN binding energy of a pair 5.62 Å apart, eV": 0.02, "the path's highest hop that moves the guest": {"in which": "the guest moves 3.09 Å", "its top over the lowest pair, eV": {"r²SCAN": 3.38, "PBEsol": 3.41, "RPBE": 3.08, "optB86b-vdW": 3.38}}, "directions": "That barrier is for travel in all three dimensions.", "agreement": "r²SCAN, PBEsol, RPBE and optB86b-vdW put the migration barrier from 4.15 to 4.62 eV, a spread of 11% of r²SCAN's value."}, "rates": {"about": "Each is log₁₀ of a rate in s⁻¹, as ν exp(−E/kT) with that functional's energy. ν is 5 THz, the frequency in a sine-shaped well of the limiting hop's r²SCAN height, length and mass. That leaves out the entropy and the number of equivalent hops, which can add two or more decades, and an error of 0.1 eV is 0.75 decades at 400 °C.", "one pair's passages over the highest saddle": {"100 °C": {"r²SCAN": -47.6, "PBEsol": -49.7, "RPBE": -43.4, "optB86b-vdW": -48.4}, "400 °C": {"r²SCAN": -20.7, "PBEsol": -21.9, "RPBE": -18.4, "optB86b-vdW": -21.1}, "800 °C": {"r²SCAN": -8.3, "PBEsol": -9.0, "RPBE": -6.8, "optB86b-vdW": -8.5}}}, "the lowest form, in r²SCAN": {"form": "The guest is on a site of Zr, 0.01 Å from its centre. Empty site: Zr (5.6 Å from the guest).", "guest's nearest atoms' distances, Å": {"N": [2.36, 2.36, 2.36, 2.37, 2.37, 2.37]}, "guest's Bader charge, e": 1.34, "guest's Bader volume, Å³": 10.3, "guest's moment, μB": 0.0, "relaxation volume, Å³": -0.2, "atoms around the guest (x y z from it, Å)": "N 2.36 0.00 0.00; N 0.00 0.00 2.36; N 0.00 2.36 0.01; N 0.00 -2.37 -0.01; N -2.37 0.00 -0.01; N -0.01 -0.01 -2.37; Zr 2.29 2.29 -0.06; Zr 0.00 -2.29 2.29; Zr -2.29 0.00 2.29; Zr 2.29 -2.29 -0.01; Zr -2.29 2.29 -0.01; Zr 0.00 2.29 -2.30; Zr 2.29 0.00 -2.30; Zr -2.30 -2.30 -0.01; Zr -2.30 0.00 -2.31; Zr 0.00 -2.30 -2.31; Zr 2.29 0.05 2.34; Zr 0.05 2.29 2.34"}, "the highest saddle, in r²SCAN": {"on a hop in which": "an atom of Zr moves 3.1 Å", "that atom's nearest atoms' distances, Å": {"N": [2.02, 2.03, 2.3, 2.31]}, "guest's nearest atoms' distances, Å": {"N": [2.34, 2.36, 2.36, 2.4, 2.41, 2.42]}, "guest's Bader charge, e": 1.36, "guest's Bader volume, Å³": 10.5, "guest's moment, μB": 0.0, "relaxation volume, Å³": 7.8, "atoms around the guest (x y z from it, Å)": "N 2.33 0.00 -0.21; N -0.07 -2.36 -0.12; N -0.05 2.36 -0.06; N -2.40 0.01 -0.07; N 0.01 -0.07 2.41; N -0.07 0.02 -2.42; Zr 2.25 -2.25 -0.14; Zr 2.24 2.27 -0.04; Zr -0.01 2.28 2.23; Zr -0.23 -2.42 2.09; Zr -2.33 0.00 2.23; Zr 2.21 0.02 -2.41; Zr -2.34 2.30 -0.07; Zr -0.07 -2.27 -2.37; Zr -2.38 -2.28 -0.10; Zr -0.05 2.32 -2.37; Zr -2.35 0.01 -2.36"}, "path": {"about": "Energies here are r²SCAN's with the quicker settings, over form A, which is the lowest with the final ones. These hops can be repeated without end, and each round advances the guest by 1.62 Å along [1 -1 0] on average.", "forms": {"A": {"energy, eV": 0.0, "form": "The guest is on a site of Zr, 0.01 Å from its centre. Empty site: Zr (5.6 Å from the guest)."}, "B": {"energy, eV": 0.21, "form": "The guest is on a site of Zr, 0.08 Å from its centre. Empty site: Zr (3.2 Å from the guest)."}}, "hops": [{"from": "A", "to": "B", "in which": "an atom of Zr moves 3.1 Å", "top, eV": 4.52}, {"from": "B", "to": "B", "in which": "the guest moves 3.09 Å", "top, eV": 3.4}, {"from": "B", "to": "A", "in which": "an atom of Zr moves 3.1 Å", "top, eV": 4.52}]}, "run_times": ["r²SCAN relaxation of the perfect supercell, in our DFT code (128 atoms): 57 s on 16 vCPUs (AMD EPYC).", "r²SCAN single points at the full cutoff, on the fine mesh with a search for lower electronic states, and on the coarse mesh, in our DFT code, 2 runs (127 to 128 atoms): 792 to 1,172 s each on 16 vCPUs (AMD EPYC, Intel Xeon).", "single points in PBEsol, RPBE, optB86b-vdW, in our DFT code, 2 runs (127 to 128 atoms): 121 to 134 s each on 8 vCPUs (AMD EPYC).", "relaxations of a reference crystal or molecule in each functional, in our DFT code, 8 runs (2 to 4 atoms): 6 to 15 s each on 8 vCPUs (AMD EPYC).", "a search for forms and paths with the learned potential PET-OMat-S 1.0, which only proposes structures (127 atoms): 221 s on 8 vCPUs (Intel Xeon).", "a stretch of the search for the lowest path, which is many r²SCAN relaxations and elastic bands, in our DFT code (127 atoms): 103 s on one H100.", "r²SCAN single points at the full cutoff, on the fine mesh with a search for lower electronic states, and on the coarse mesh, in our DFT code, 5 runs (127 to 128 atoms): 33 to 43 s each on one H100.", "single points in PBEsol, RPBE, optB86b-vdW, in our DFT code, 2 runs (127 to 128 atoms): 13 to 24 s each on one H100.", "a search for single sites' forms with the learned potential PET-OMat-S 1.0, which only proposes structures, 2 runs (127 to 128 atoms): 72 to 369 s each on 4 vCPUs (AMD EPYC).", "r²SCAN relaxations of one site, in our DFT code, 2 runs (127 to 128 atoms): 60 to 205 s each on 8 vCPUs (AMD EPYC, Intel Xeon Platinum 8259CL)."]}